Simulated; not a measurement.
{"formula": "CsPuI6", "space_group": "P-1", "property": "electric field gradients and quadrupole couplings", "method": {"name": "r²SCAN+U (U = 1 eV on Pu)", "program": "dft", "known_error": "In our tests on 74 crystals, none a known magnet or with a U, 83 quadrupole couplings lay typically 10% from the measured ones, but small ones can be far off, and in four salts with nearly degenerate d orbitals Fe's Mössbauer splittings were mostly 1.6 to 3 times too large."}, "notes": ["The gradients are for atoms at rest. Vzz is the tensor's principal value of largest size. A coupling is the size of eQVzz/h, for the isotope's tabulated quadrupole moment Q (Stone, IAEA, INDC(NDS)-0833, 2021). A site's number counts its element's sites in the structure's order.", "Spin–orbit coupling is left out, which can move the gradients at and beside Pu and I. In our tests it moved some heavy elements' by next to nothing, and Bi's in Bi₂Se₃ by over half.", "The gradients are those of the magnetic state, whose order, uneven filling of the orbitals or slight distortion can give a site a gradient or an asymmetry that the structure's symmetry forbids. Where it makes a site's atoms differ, the largest is given. An NQR line leaves out the hyperfine field of that order, which would split it.", "The remaining notes are on the crystal's structure and ground state.", "r²SCAN+U can choose the wrong magnetic order, or give one to a crystal that really has none."], "caution": "Some of these results are doubtful; see the notes after them.", "values": {"sites": {"Cs": {"Vzz_1e21_V_per_m2": -1.76, "asymmetry": 0.79, "isotope": "133Cs", "quadrupole_coupling_size_MHz": 0.146, "highest_NQR_line_MHz": 0.029}, "Pu": {"Vzz_1e21_V_per_m2": null}, "I1": {"Vzz_1e21_V_per_m2": 24.9, "asymmetry": 0.94, "Vzz_axis": "at 62° to its shortest bond (to Pu)", "isotope": "127I", "quadrupole_coupling_size_MHz": 414, "highest_NQR_line_MHz": 111}, "I2": {"Vzz_1e21_V_per_m2": 28.0, "asymmetry": 0.78, "Vzz_axis": "at 63° to its shortest bond (to Pu)", "isotope": "127I", "quadrupole_coupling_size_MHz": 466, "highest_NQR_line_MHz": 128}, "I3": {"Vzz_1e21_V_per_m2": 16.0, "asymmetry": 0.75, "Vzz_axis": "at 24° to its shortest bond (to Pu)", "isotope": "127I", "quadrupole_coupling_size_MHz": 266, "highest_NQR_line_MHz": 73.4}}}, "structure": {"cell": {"a": 7.009, "b": 7.446, "c": 7.829, "alpha": 100.39, "beta": 96.12, "gamma": 99.78}, "sites": [["Cs", "1a", 0, 0, 0], ["Pu", "1h", 0.5, 0.5, 0.5], ["I", "2i", 0.1843, 0.2492, 0.6239], ["I", "2i", 0.2168, 0.5587, 0.2068], ["I", "2i", 0.4335, 0.8244, 0.7562]], "relaxed_in": "r²SCAN+U (U = 1 eV on Pu)", "starting_structure": "a calculated one from the Alexandria database"}, "ground_state": {"method": "r²SCAN+U", "program": "dft", "energy_above_hull_meV_per_atom": 142, "magnetic_order": "antiferromagnetic"}, "notes_on_the_results": {"notes": ["In 10²¹ V/m², Vzz comes out as −24.0 (asymmetry 0.25) at Pu. That isn't given as a value, since the f shell may be partly filled, and this calculation can't be relied on for which of its orbitals are filled.", "By Löwdin's projections, I1's p orbital along the axis of Vzz holds 1.61 electrons, and the two across it 1.76 each on average; I2's p orbital along the axis of Vzz holds 1.59 electrons, and the two across it 1.77 each on average; I3's p orbital along the axis of Vzz holds 1.65 electrons, and the two across it 1.78 each on average. These counts move charge from anions to cations, so they compare only between sites with like neighbours, and to about 0.03 electron. In our tests an imbalance of under 0.2 electron followed the gradient poorly.", "Where the asymmetry is near 1, Vzz's sign and axis say little.", "The remaining notes are on the crystal's structure and ground state.", "The crystal's relaxation began in space group R-3m with 8 atoms in the primitive cell, and didn't keep that symmetry.", "The ground state's moments on plutonium are the spins alone, without the orbital moments that spin–orbit coupling brings. The real moments on plutonium, and their order, may be quite different, or they may vanish.", "The electrons with a U may settle in several states, and this is the lowest that a search found in this cell. An order of f orbitals can distort a crystal far more here than it really does."]}, "run_times": {"this_property": ["r²SCAN+U single point with electric field gradients (16 atoms, 256 k-points, spin-polarised): 4.0 min on 32 vCPUs (Intel Xeon).", "r²SCAN+U single point with electric field gradients (16 atoms, 140 k-points, spin-polarised): 4.5 min on 16 vCPUs (Intel Xeon).", "r²SCAN+U single point (16 atoms, 144 k-points, spin-polarised): 3.0 min on 16 vCPUs (AMD EPYC).", "Together these used 4.1 vCPU-hours."]}}